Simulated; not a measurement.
{"formula": "YScCu2", "space_group": "P4/mmm", "property": "plasma frequency and Fermi velocity", "method": {"name": "r²SCAN", "program": "The DFT code and BoltzTraP2 26.3.1", "known_error": "In our tests on 28 metals, its plasma frequencies missed the measured ones by 13% in the median and were mostly too high, most of all in the magnets Fe and FeSn, at 1.7 and 2.6 times the measured."}, "notes": ["BoltzTraP2 interpolated the bands from 252 irreducible k-points. The sums over the Fermi surface are at 300 K, without spin–orbit coupling. The plasma frequency is Drude's, unscreened. All electrons are taken to have one mean free path λ, which isn't calculated. Correlations that make electrons heavier are left out."], "caution": "The crystal's structure or ground state is in some doubt; see the notes after the results.", "structure": {"cell": {"a": 4.74, "c": 3.359}, "sites": [["Y", "1a", 0, 0, 0], ["Sc", "1c", 0.5, 0.5, 0], ["Cu", "2e", 0, 0.5, 0.5]], "relaxed_in": "r²SCAN", "starting_structure": "a calculated one from the Alexandria database"}, "values": {"plasma_frequency_eV": 5.14, "rms_fermi_velocity_1e5_m_per_s": 5.78, "resistivity_times_mean_free_path_1e-16_ohm_m2": 11.1, "lowest_plasma_frequency_eV": 5.05, "highest_plasma_frequency_eV": 5.32, "resistivity_times_mean_free_path_along_best_axis_1e-16_ohm_m2": 10.1, "resistivity_times_mean_free_path_along_worst_axis_1e-16_ohm_m2": 11.6}, "ground_state": {"method": "r²SCAN", "program": "dft", "energy_above_hull_meV_per_atom": 43, "magnetic_order": "none"}, "notes_on_the_results": {"notes": ["The plasma frequency is 5.05 eV in the ab plane and 5.32 along c, with a root mean square of 5.14. On their own k-mesh, these sums have 0.57 states per eV and atom at the Fermi level.", "The resistivity times λ is 11.6 × 10⁻¹⁶ Ω m² in the ab plane and 10.1 along c, with a harmonic mean of 11.1.", "The remaining notes are on the crystal's structure and ground state.", "Another structure of this formula, one from Alexandria in space group P4/mmm too but with its atoms arranged differently, lies 24 meV per atom below the crystal."]}, "run_times": {"this_property": ["r²SCAN single point with band energies, 3 runs (4 atoms, 588 k-points): from 12 s (bands at 105 k-points) to 14 s (bands at 252 k-points) on 4 vCPUs (Intel Xeon), summing to 38 s.", "BoltzTraP2, band interpolation and Boltzmann transport, 2 runs (4 atoms, 4 bands): 7 s (105 irreducible k-points) and 7 s (252 irreducible k-points) on 4 vCPUs (Intel Xeon).", "Together these used 3.5 vCPU-minutes."]}}